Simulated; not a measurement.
{"formula": "Mo3Co3N", "space_group": "Fd-3m", "property": "phonon-limited electrical resistivity", "method": {"name": "An attempt at harmonic phonons and their coupling to each spin's electrons by linear response in PBEsol, without spin–orbit coupling, and then at the Boltzmann equation with the spins held as they came out, whose result our own script scales to the converged plasma energies", "program": "dft"}, "notes": ["Magnons and disorder of the spins are left out. They add to the resistivity and mix the two spins' currents, the more so the nearer the ordering temperature is, which isn't calculated here.", "These numbers are for spins that are held in order, which can itself make directions differ. If the real crystal orders only below 300 K, or not at all, then at 300 K its current isn't polarised, and any disordered moments may scatter more than the phonons do.", "It's in PBEsol since we don't run r²SCAN's linear response on magnets.", "The remaining notes are on the crystal's structure and ground state.", "r²SCAN can give a metal moments that are too large, or that the real one lacks, and can choose the wrong order.", "r²SCAN puts the magnetic metals Cr, Fe and Co too low in energy beside many of their compounds, so this crystal's energy above the hull may be too high."], "caution": "Some of these results are doubtful; see the notes after them.", "values": {"resistivity_300K_microohm_cm": null}, "structure": {"origin_choice": 2, "cell": {"a": 11.014}, "sites": [["Mo", "48f", 0.429, 0.125, 0.125], ["Co", "16c", 0, 0, 0], ["Co", "32e", 0.2051, 0.2051, 0.2051], ["N", "16d", 0.5, 0.5, 0.5]], "relaxed_in": "r²SCAN", "starting_structure": "a calculated one from the Materials Project"}, "ground_state": {"method": "r²SCAN", "program": "dft", "energy_above_hull_meV_per_atom": 12, "magnetic_order": "ferromagnetic"}, "notes_on_the_results": {"notes": ["No value is given. PBEsol loses or turns 41% of its moments, so the response would be of another state than the ground state's. Either state may be the real one.", "The run's numbers follow all the same. They may be far off.", "The DFT code relaxed the crystal again in PBEsol, starting from the ground state's magnetic order, where its volume is 3.3% smaller. The moments within its atoms' spheres are 42% below the ground state's, and its net moment is 3.59 μB per formula unit, against the ground state's 6.04. Linear response gave its harmonic phonons and their coupling to each spin's electrons, on a mesh that stands for a supercell 15 Å wide.", "With the spins held as they came out, the Boltzmann equation gives a perfect crystal 182 μΩ cm from phonons at 300 K. The mean free path, weighted by the current, is 1.12 nm. That is so short that a real crystal's resistivity would begin to saturate.", "Carriers, in PBEsol: those of the majority spin have a plasma energy of 1.50 eV and 0.54 states per eV per atom, with λ = 0.66 and λ_tr = 0.66. Those of the minority have a plasma energy of 1.53 eV and 0.66 states per eV per atom, with λ = 0.95 and λ_tr = 0.96. λ_tr counts each collision by how much it turns the current.", "By Ziman's formula, each spin's conductivity goes as its plasma energy squared over λ_tr. If only phonons scatter, and no collision flips a spin, the current's spin polarisation is then +16%.", "By Drude's formula, the resistivity is scaled from the plasma energies on the Fermi surface's mesh to the converged ones. On half as many points along each axis of that mesh, it differs by 9%. For a spin that carries much of the current, the density of states on the mesh for the Fermi surface is 6% above the converged one, so λ is probably about as much too high. The phonons' own mesh wasn't refined."], "on_the_method": {"known_error": "It leaves out magnons and disorder of the spins, and in our tests it gave 0.24 to 0.79 times the measured resistivities of seven magnets that are ordered at 300 K, and Fe's current a polarisation of 21%, against 77% measured in a film (arXiv:2412.20531). Those runs had passed the checks that this one failed."}}, "run_times": {"this_property": ["PBEsol single point (28 atoms, 3×3×3 k-mesh, spin-polarised): 26 s on 4 vCPUs (Intel Xeon).", "PBEsol single point (28 atoms, 7×7×7 k-mesh, spin-polarised): 18 s on 16 vCPUs (Intel Xeon).", "PBEsol relaxation (28 atoms, 5×5×5 k-mesh, spin-polarised, 6 steps): 24 s on 16 vCPUs (Intel Xeon).", "PBEsol DFPT electron–phonon coupling with its ground state and Boltzmann resistivity (28 atoms, 4×4×4 k-mesh, 2×2×2 q-mesh, 12×12×12 fine k- and q-mesh, spin-polarised): 6.8 h on 60 vCPUs (Intel Xeon).", "Together these used 410 vCPU-hours."]}}